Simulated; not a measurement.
{"formula": "Sr2Pd4CuP3", "space_group": "P-4m2", "property": "relaxed structure and formation energy", "method": {"name": "r²SCAN", "program": "dft", "known_error": "On compounds other than oxides and halides in our tests, it missed measured formation enthalpies by 0.06 eV per atom and volumes by 1.6% on average. Its competing phases and elements may have used any of our builds. Put on one zero, their energies agreed within 0.13 meV per atom in nine of ten, but about one magnetic run in fifty ended in another state."}, "notes": ["A learned potential took the relaxation's first steps, and DFT finished it. No distortion of lower symmetry was looked for, except any that an order of spins or orbitals brings, so the crystal may be unstable against one.", "The hull is built from a list of measured and predicted phases of these elements, in the same method. Most of those were relaxed by a learned potential and then loosely by DFT, which in a few left the potential's cell as it was.", "In our tests the cohesive energies of 22 transition metals missed by 0.4 eV per atom on average, and a compound carries its elements' errors in proportion.", "The states at the Fermi level are averaged over about 0.1 eV.", "A label such as Pd1 counts that element's sites, in the structure's order.", "Our list of phases has no other structure of this formula, so none was compared."], "structure": {"cell": {"a": 4.294, "c": 9.749}, "sites": [["Sr", "2g", 0, 0.5, 0.2544], ["Pd", "1a", 0, 0, 0], ["Pd", "1b", 0.5, 0.5, 0], ["Pd", "2g", 0, 0.5, 0.6243], ["Cu", "1c", 0.5, 0.5, 0.5], ["P", "1d", 0, 0, 0.5], ["P", "2g", 0, 0.5, 0.8704]], "relaxed_in": "r²SCAN", "before_relaxation": {"source": "a calculated one from the Alexandria database", "space_group": "P-4m2", "cell": {"a": 4.319, "c": 9.851}, "sites": [["Sr", "2g", 0, 0.5, 0.2546], ["Pd", "1a", 0, 0, 0], ["Pd", "1b", 0.5, 0.5, 0], ["Pd", "2g", 0, 0.5, 0.6264], ["Cu", "1c", 0.5, 0.5, 0.5], ["P", "1d", 0, 0, 0.5], ["P", "2g", 0, 0.5, 0.8705]]}}, "values": {"formation_energy_eV_per_atom": -0.78, "energy_above_hull_meV_per_atom": 90, "cohesive_energy_eV_per_atom": 4.18, "band_gap_eV": 0.0, "states_at_fermi_level_per_eV_per_atom": 0.48, "unenhanced_sommerfeld_coefficient_mJ_per_K2_per_mol_of_atoms": 1.13, "density_g_per_cm3": 7.0, "volume_Å3_per_atom": 17.98, "magnetic_order": "none", "dimensions_of_bonding": 3, "is_polar": false, "nearest_neighbours_Å": {"Pd–P": 2.4, "Pd–Cu": 2.47, "Sr–Cu": 3.22}, "neighbours": {"Sr": "2 Cu at 3.22 Å, 6 P (2 at 3.22 and 4 at 3.27 Å) and 8 Pd (4 at 3.26 and 4 at 3.28 Å) [SrP₆ trigonal prism; 1 more P at 3.74 Å]", "Pd1 and Pd2": "4 P at 2.49 Å, 4 Pd at 3.04 Å and 4 Sr at 3.28 Å [PdP₄ tetrahedron, angles 105 to 119°]", "Pd3": "3 P (1 at 2.40 and 2 at 2.47 Å), 2 Cu at 2.47 Å and 4 Sr at 3.26 Å", "Cu": "4 Pd at 2.47 Å, 4 P at 3.04 Å and 4 Sr at 3.22 Å", "P1": "4 Pd at 2.47 Å, 4 Cu at 3.04 Å and 4 Sr at 3.22 Å", "P2": "5 Pd (1 at 2.40 and 4 at 2.49 Å) and 4 Sr at 3.27 Å"}, "lowest_mixture_of_other_formulas": [{"formula": "Sr2Pd4P3", "space_group": "I-4m2", "share_of_atoms": 0.9, "formation_energy_eV_per_atom": -0.967, "structure_is_by_analogy": true}, {"formula": "Cu", "share_of_atoms": 0.1}], "energy_above_that_mixture_meV_per_atom": 90}, "notes_on_the_results": {"notes": ["Through its 6 P, Sr shares faces with 2 Sr, edges with 2 Sr, 9 Pd and 2 Cu, and corners with 8 Sr (Sr–P–Sr 124 to 136°), 10 Pd and 4 Cu. Through their 4 P, Pd1 and Pd2 each share edges with 4 Sr and 4 Pd, and corners with 8 Sr and 8 Pd (Pd–P–Pd 119 to 120°). Through its 3 P, Pd3 shares edges with 5 Sr and 2 Cu, and corners with 2 Sr, 10 Pd (Pd–P–Pd 104 to 121°) and 4 Cu. Through its 4 P, Cu shares edges with 4 Sr, 4 Pd and 4 Cu, and corners with 8 Sr, 8 Pd and 4 Cu (Cu–P–Cu 180°).", "The formation energy is relative to fcc Sr (ferromagnetic in r²SCAN, unlike the real metal; the moments lower that metal by about 8 meV per Sr atom), fcc Pd (ferromagnetic in r²SCAN, unlike the real metal; the moments lower that metal by about 10 meV per Pd atom), fcc Cu and black P (measured enthalpies usually start from red P or else from white P, which lies higher).", "No lower state came from starting with parallel or opposed spins."]}, "run_times": {"relaxation_and_ground_state": ["The learned potential PET-MAD, first guess at the structure, which DFT may not use (10 atoms): 16 s on 4 vCPUs (AMD EPYC).", "r²SCAN single point, 9 runs (10 atoms): from 9 s (192 k-points, light settings) to 45 s (192 k-points, spin-polarised, light settings) on 4 vCPUs, summing to 3.6 min.", "r²SCAN single point, 3 runs (20 atoms, spin-polarised, light settings): from 14 s (98 k-points) to 29 s (128 k-points) on 16 vCPUs (AMD EPYC), summing to 59 s.", "r²SCAN relaxation (10 atoms, 216 k-points, 4 steps): 7 s on 16 vCPUs (AMD EPYC).", "r²SCAN single point with band energies (10 atoms, 256 k-points, bands at 126 k-points): 12 s on 16 vCPUs (AMD EPYC).", "Together these used 36 vCPU-minutes."]}}